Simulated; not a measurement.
{"material": "amorphous Ge₀.₉In₀.₁O₁.₉₅ on InGaP₂", "family": "amorphous insulators on silicon, germanium and other cubic channels", "design": {"channel": "InGaP2", "host": "Ge", "guest": "In", "share": 0.1, "nitrogen": 0}, "what": "one cell of amorphous Ge₀.₉In₀.₁O₁.₉₅", "formula": "In4Ge35O76", "method": "Quenched from the melt with the learned potential PET-MAD, which also gave the vibrations, and relaxed with its cell in r²SCAN (our DFT code). The gap with vibrations is from one snapshot, so its difference from the gap at rest is noisy. A gap is at Γ. It passes over one filled level for every 20 anions, and up to as many empty ones that are spread over fewer than ten atoms. The optical permittivity is from r²SCAN in VASP.", "check_against_measurements": {"summary": "This method failed its check, against internal photoemission from one group on 12 channels and photoemission from seven groups on silicon. Between channels, a change in the insulator's conduction edge over the channel's valence edge was 0.68 eV off (root mean square), where 0.5 was allowed and predicting no change gives 0.70. A change of insulator was 0.69 eV off for electrons, against 0.64, and 0.87 for holes, against 0.92. Without silica, both were about twice as far off as predicting no change. Against internal photoemission, the conduction edges of insulators other than silica lay 0.5 eV too low on silicon, on average, and 0.5 eV too high on germanium. Barriers for holes were 0.7 eV too high on average, and Al₂O₃'s and HfO₂'s on silicon 0.9 to 2.3 eV too high. Nine of the alloy channels weren't compared, SiGe among them. The channel's gap, which the barrier for electrons subtracts, is unchecked, as are the density, the permittivity and the bonds.", "properties": {}}, "caveats": ["By our own rule, a cell is partly crystallised if its cations' strongest Bragg peak is over half a perfect crystal's. Glassy ones have 0.15 to 0.4 of it, and some lie between.", "The hybrid's gaps of these glasses can miss those of real films by about 2 eV either way. Silica's is 9.9 eV against a measured 8.9 (Afanas'ev and Stesmans, 2000)."], "quench_ps": 14.7, "partly_crystallised": false, "density_g_cm3": 4.008, "optical_permittivity_zz": 2.802, "gap_ev": {"r2scan": 2.938, "hse06": 4.121, "dielectric_dependent_pbe0": 5.969, "dielectric_dependent_pbe0_with_vibrations": 5.609}, "cations": {"Ge": {"anions_around": 4.057, "median_bond_angstrom": 1.753}, "In": {"anions_around": 5.0, "median_bond_angstrom": 2.095}}, "largest_force_left_ev_angstrom": 0.043, "structure_from_learned_potential": {"lattice_angstrom": [[12.034, 0.0, 0.0], [0.0, 12.034, 0.0], [0.0, 0.0, 12.034]], "sites_fractional": [["O", 0.8743, 0.3677, 0.166], ["O", 0.095, 0.5148, 0.1975], ["O", 0.4326, 0.8719, 0.4957], ["O", 0.2103, 0.1887, 0.3158], ["Ge", 0.066, 0.1597, 0.6594], ["O", 0.462, 0.3957, 0.733], ["O", 0.6968, 0.6156, 0.0045], ["Ge", 0.835, 0.1012, 0.6051], ["Ge", 0.6546, 0.301, 0.9838], ["Ge", 0.1977, 0.632, 0.6424], ["O", 0.8726, 0.7791, 0.5319], ["Ge", 0.7358, 0.505, 0.5019], ["Ge", 0.1425, 0.4061, 0.7259], ["O", 0.4124, 0.9893, 0.9741], ["Ge", 0.5234, 0.3929, 0.6023], ["O", 0.6243, 0.1807, 0.9065], ["Ge", 0.6058, 0.624, 0.3323], ["In", 0.0959, 0.8443, 0.9906], ["Ge", 0.2691, 0.1951, 0.8252], ["Ge", 0.8201, 0.751, 0.231], ["O", 0.9026, 0.6539, 0.1666], ["O", 0.6659, 0.4061, 0.5897], ["O", 0.2757, 0.4084, 0.0397], ["O", 0.23, 0.1645, 0.9595], ["Ge", 0.729, 0.6039, 0.8642], ["Ge", 0.9479, 0.6539, 0.5193], ["O", 0.4547, 0.1541, 0.3388], ["O", 0.7768, 0.3605, 0.9417], ["O", 0.2464, 0.9417, 0.3571], ["O", 0.2395, 0.3348, 0.8077], ["O", 0.3437, 0.2127, 0.1424], ["Ge", 0.1434, 0.4723, 0.0656], ["O", 0.8301, 0.4228, 0.3959], ["O", 0.2035, 0.5149, 0.4238], ["O", 0.4059, 0.1563, 0.8026], ["O", 0.9907, 0.624, 0.3812], ["Ge", 0.6342, 0.7169, 0.6609], ["Ge", 0.2906, 0.6473, 0.9024], ["O", 0.9897, 0.9691, 0.0336], ["O", 0.5843, 0.9849, 0.8116], ["O", 0.2397, 0.6882, 0.7708], ["O", 0.1002, 0.3142, 0.0914], ["O", 0.8601, 0.5548, 0.8357], ["O", 0.7193, 0.8072, 0.1417], ["Ge", 0.4644, 0.143, 0.4835], ["O", 0.2254, 0.4874, 0.6386], ["O", 0.1334, 0.914, 0.8346], ["O", 0.1481, 0.8359, 0.1548], ["O", 0.0916, 0.1303, 0.5191], ["O", 0.6297, 0.5197, 0.8003], ["O", 0.9804, 0.1835, 0.9008], ["In", 0.9196, 0.5083, 0.2556], ["Ge", 0.4093, 0.8569, 0.0328], ["O", 0.8028, 0.2012, 0.319], ["O", 0.1889, 0.1084, 0.7306], ["O", 0.4914, 0.674, 0.6609], ["O", 0.3853, 0.8853, 0.1717], ["O", 0.8769, 0.8594, 0.3108], ["O", 0.7248, 0.1201, 0.6949], ["O", 0.367, 0.9369, 0.748], ["Ge", 0.3046, 0.4227, 0.45], ["Ge", 0.2368, 0.2681, 0.0615], ["O", 0.3031, 0.7814, 0.9638], ["Ge", 0.8773, 0.2852, 0.4133], ["O", 0.2932, 0.6868, 0.5447], ["O", 0.0022, 0.7215, 0.9175], ["O", 0.9532, 0.0772, 0.6896], ["O", 0.3661, 0.3717, 0.327], ["O", 0.4135, 0.5722, 0.8944], ["O", 0.5323, 0.381, 0.9658], ["O", 0.5766, 0.0598, 0.5175], ["O", 0.067, 0.677, 0.601], ["O", 0.0756, 0.5202, 0.7835], ["Ge", 0.2613, 0.849, 0.2415], ["Ge", 0.4313, 0.6475, 0.5312], ["Ge", 0.9921, 0.5847, 0.8879], ["Ge", 0.5055, 0.4676, 0.8531], ["O", 0.5604, 0.6348, 0.194], ["O", 0.0519, 0.3035, 0.6776], ["Ge", 0.6943, 0.0788, 0.8314], ["Ge", 0.9183, 0.0735, 0.973], ["O", 0.6667, 0.8715, 0.4059], ["Ge", 0.1381, 0.2353, 0.4311], ["O", 0.0195, 0.3049, 0.3824], ["Ge", 0.8112, 0.8748, 0.4402], ["O", 0.2047, 0.9083, 0.5923], ["O", 0.3394, 0.0821, 0.5272], ["O", 0.83, 0.0067, 0.4973], ["Ge", 0.6253, 0.7109, 0.0873], ["In", 0.151, 0.6284, 0.3121], ["O", 0.6578, 0.2656, 0.1285], ["Ge", 0.223, 0.9421, 0.7328], ["O", 0.7052, 0.7256, 0.7861], ["O", 0.5298, 0.7818, 0.0058], ["O", 0.4256, 0.4883, 0.5242], ["O", 0.6333, 0.8582, 0.6261], ["O", 0.6737, 0.6356, 0.5483], ["O", 0.803, 0.0166, 0.9013], ["O", 0.857, 0.233, 0.5456], ["Ge", 0.4484, 0.0195, 0.8375], ["O", 0.6313, 0.4946, 0.3913], ["O", 0.8637, 0.163, 0.0855], ["O", 0.1866, 0.5983, 0.9913], ["Ge", 0.3467, 0.2333, 0.2839], ["Ge", 0.7914, 0.2466, 0.1818], ["Ge", 0.3043, 0.9446, 0.4894], ["O", 0.2848, 0.7209, 0.3023], ["O", 0.7469, 0.6684, 0.3323], ["O", 0.2376, 0.3073, 0.5122], ["In", 0.9352, 0.3179, 0.9977], ["O", 0.8671, 0.543, 0.5665], ["O", 0.0107, 0.4776, 0.9903], ["O", 0.4935, 0.6833, 0.4063], ["O", 0.4733, 0.2734, 0.5414], ["Ge", 0.5722, 0.9144, 0.5081]]}, "structure_after_r2scan": {"lattice_angstrom": [[11.828, 0.155, 0.083], [0.155, 12.273, -0.279], [0.083, -0.279, 12.047]], "sites_fractional": [["O", 0.8756, 0.3726, 0.1684], ["O", 0.1023, 0.5195, 0.201], ["O", 0.4252, 0.8747, 0.481], ["O", 0.2193, 0.1804, 0.3127], ["Ge", 0.067, 0.1611, 0.6592], ["O", 0.4639, 0.397, 0.7337], ["O", 0.6915, 0.6181, 0.9995], ["Ge", 0.8327, 0.1044, 0.6017], ["Ge", 0.6571, 0.3082, 0.9841], ["Ge", 0.1926, 0.6246, 0.6488], ["O", 0.868, 0.7812, 0.5392], ["Ge", 0.7347, 0.5047, 0.4985], ["Ge", 0.1461, 0.4024, 0.723], ["O", 0.4067, 0.9866, 0.9709], ["Ge", 0.5245, 0.3892, 0.6013], ["O", 0.6251, 0.1867, 0.9099], ["Ge", 0.6045, 0.6206, 0.3318], ["In", 0.0957, 0.8481, 0.9867], ["Ge", 0.2728, 0.1958, 0.8223], ["Ge", 0.8203, 0.7438, 0.2336], ["O", 0.9032, 0.644, 0.1671], ["O", 0.6673, 0.4058, 0.5806], ["O", 0.2835, 0.409, 0.0372], ["O", 0.2368, 0.1713, 0.9573], ["Ge", 0.7285, 0.6064, 0.8595], ["Ge", 0.9433, 0.6551, 0.5268], ["O", 0.4626, 0.1456, 0.3384], ["O", 0.7814, 0.3622, 0.9412], ["O", 0.228, 0.9451, 0.3584], ["O", 0.2456, 0.3323, 0.801], ["O", 0.3548, 0.2169, 0.1395], ["Ge", 0.1489, 0.4759, 0.0667], ["O", 0.8394, 0.4218, 0.4023], ["O", 0.201, 0.5061, 0.4201], ["O", 0.4112, 0.1496, 0.7997], ["O", 0.9923, 0.6239, 0.3889], ["Ge", 0.6254, 0.7162, 0.6604], ["Ge", 0.2909, 0.6478, 0.9058], ["O", 0.9975, 0.9822, 0.0283], ["O", 0.5915, 0.9864, 0.8173], ["O", 0.2414, 0.6813, 0.7746], ["O", 0.1059, 0.3217, 0.0928], ["O", 0.8641, 0.5568, 0.8369], ["O", 0.7189, 0.8025, 0.1479], ["Ge", 0.4643, 0.1391, 0.4837], ["O", 0.225, 0.4817, 0.6343], ["O", 0.1318, 0.9108, 0.8294], ["O", 0.1342, 0.8414, 0.1531], ["O", 0.0961, 0.1277, 0.5185], ["O", 0.6348, 0.5169, 0.7956], ["O", 0.9898, 0.1883, 0.8974], ["In", 0.9251, 0.5087, 0.2616], ["Ge", 0.4026, 0.8617, 0.0336], ["O", 0.7983, 0.2088, 0.314], ["O", 0.1885, 0.1077, 0.7324], ["O", 0.4828, 0.6706, 0.6646], ["O", 0.3709, 0.8949, 0.1714], ["O", 0.8805, 0.8488, 0.3154], ["O", 0.7203, 0.1246, 0.6942], ["O", 0.3695, 0.9352, 0.7438], ["Ge", 0.3024, 0.4159, 0.4536], ["Ge", 0.2458, 0.2736, 0.0624], ["O", 0.2966, 0.7833, 0.9659], ["Ge", 0.8774, 0.2828, 0.4128], ["O", 0.2851, 0.6758, 0.547], ["O", 0.0049, 0.7205, 0.9207], ["O", 0.9519, 0.0831, 0.6856], ["O", 0.3724, 0.3615, 0.3327], ["O", 0.4206, 0.579, 0.8991], ["O", 0.5344, 0.3897, 0.965], ["O", 0.5732, 0.0532, 0.5239], ["O", 0.0603, 0.6747, 0.6132], ["O", 0.0825, 0.5196, 0.7854], ["Ge", 0.2468, 0.8533, 0.2401], ["Ge", 0.4272, 0.6368, 0.5341], ["Ge", 0.9956, 0.5849, 0.893], ["Ge", 0.5101, 0.4705, 0.8531], ["O", 0.5594, 0.6363, 0.1947], ["O", 0.0509, 0.3033, 0.6791], ["Ge", 0.6964, 0.0847, 0.8307], ["Ge", 0.926, 0.0827, 0.9663], ["O", 0.6661, 0.8655, 0.4109], ["Ge", 0.1422, 0.2256, 0.4295], ["O", 0.0216, 0.2909, 0.3791], ["Ge", 0.8118, 0.8715, 0.4444], ["O", 0.2013, 0.9134, 0.5896], ["O", 0.3343, 0.086, 0.5236], ["O", 0.8305, 0.0046, 0.4961], ["Ge", 0.6217, 0.7119, 0.0907], ["In", 0.1582, 0.6285, 0.3232], ["O", 0.6561, 0.2801, 0.1285], ["Ge", 0.2225, 0.9438, 0.7304], ["O", 0.7012, 0.7229, 0.7827], ["O", 0.527, 0.7854, 0.0124], ["O", 0.426, 0.4815, 0.5254], ["O", 0.615, 0.8539, 0.6298], ["O", 0.6634, 0.6336, 0.5439], ["O", 0.8122, 0.0258, 0.8918], ["O", 0.8522, 0.2305, 0.5415], ["Ge", 0.4499, 0.0157, 0.8369], ["O", 0.6365, 0.4928, 0.3819], ["O", 0.865, 0.1722, 0.0798], ["O", 0.1897, 0.5976, 0.9947], ["Ge", 0.3561, 0.2266, 0.2826], ["Ge", 0.791, 0.256, 0.18], ["Ge", 0.2964, 0.9512, 0.4844], ["O", 0.2802, 0.7291, 0.2963], ["O", 0.7466, 0.6657, 0.3336], ["O", 0.2352, 0.3044, 0.5123], ["In", 0.9415, 0.3227, 0.9995], ["O", 0.8608, 0.5497, 0.5709], ["O", 0.0152, 0.4795, 0.9907], ["O", 0.4835, 0.672, 0.4077], ["O", 0.475, 0.2687, 0.5437], ["Ge", 0.5644, 0.9106, 0.5101]]}, "run_times": ["r²SCAN and HSE06 on the channel's crystal in our DFT code (8 atoms): 85 s on 16 vCPUs (Intel Xeon).", "melt, quench and vibrations of the glass with PET-MAD, 6 runs (115 atoms): 875 to 4,370 s each on 4 vCPUs (AMD EPYC, Intel Xeon).", "r²SCAN relaxation of the glass in our DFT code, 6 runs (115 atoms): 143 to 921 s each on 16 vCPUs (AMD EPYC, Intel Xeon).", "levels of the glass in our DFT code, once with HSE06 and twice with dielectric-dependent PBE0, 6 runs (115 atoms): 534 to 955 s each on 16 vCPUs (AMD EPYC, Intel Xeon).", "melt and quench of the insulator on the channel with PET-MAD, 10 runs (233 atoms): 832 to 1,341 s each on 16 vCPUs (AMD EPYC, Intel Xeon).", "r²SCAN relaxation of the stack in our DFT code, 10 runs (233 atoms): 201 to 411 s each on 16 vCPUs (AMD EPYC, Intel Xeon)."]}